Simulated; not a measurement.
{"formula": "YPtAl3", "space_group": "Pnma", "property": "optical response and colour of a metal", "method": {"name": "r²SCAN", "program": "dft", "known_error": "In our tests on 21 metals, its reflectance near 633 nm missed the measured one by 4 percentage points in the median, but by 19 to 28 in copper, TiN and AuAl₂, and in an earlier test by 38 in VN."}, "notes": ["The spectrum is that of independent particles, without local fields or spin–orbit coupling. The free electrons' damping isn't calculated, but taken as 0.1 eV. The transitions between bands are smeared by 0.1 eV, and their lifetimes, which would smooth peaks and dips, are left out.", "A reflectance is a flat surface's at normal incidence, and the colour is that of its mirror reflection in daylight. They and ε are means over polarisations. The film is free-standing and has that mean ε, and the sunlight is AM1.5G. The sphere is far smaller than the wavelength, and a value for a range is a mean over photon energy. The dip is the lowest clear local minimum from 390 to 750 nm, and its place is only rough.", "The lowest plasmon is taken as the first energy at which ε₁ rises through zero with an ε₂ under 2, or under 5 if that zero is sharp. The strongest peak of energy loss can lie far higher. Over 8 eV ε₁ often grazes zero, so the plasmon can be many eV wide, and another zero could have counted. Its energy hasn't been tested against measurement."], "structure": {"cell": {"a": 8.309, "b": 4.175, "c": 10.867}, "sites": [["Y", "4c", 0.1879, 0.25, 0.0136], ["Pt", "4c", 0.1035, 0.25, 0.3559], ["Al", "4c", 0.059, 0.25, 0.586], ["Al", "4c", 0.3556, 0.25, 0.7184], ["Al", "4c", 0.389, 0.25, 0.2968]], "relaxed_in": "r²SCAN", "starting_structure": "a calculated one from the Alexandria database"}, "values": {"unscreened_plasma_energy_of_free_electrons_eV": 3.55, "least_unscreened_plasma_energy_over_polarisations_eV": 2.43, "polarisation_of_plasmon_and_onset": "along b", "lowest_plasmon_eV": 15.69, "interband_onset_eV": null, "reflectance_percent": {"450 nm": 46, "550 nm": 51, "633 nm": 52, "650 nm": 52}, "permittivity_at_633_nm": {"ε1": 1.6, "ε2": 20}, "dip_in_reflectance": {"wavelength_nm": 480, "reflectance_percent": 45}, "interband_ε2": {"0.5 eV": 63, "0.75 eV": 40, "1 eV": 25, "1.25 eV": 20, "1.5 eV": 20, "2 eV": 20, "3 eV": 16, "5 eV": 8.6}, "colour_CIELAB": {"L*": 76, "a*": 2, "b*": 4, "C*": 5}, "sunlight_absorbed_by_an_opaque_piece_percent": 45, "daylight_through_a_10_nm_film_percent": 27, "width_of_hyperbolic_range_eV": 0.0, "absorption_of_a_small_sphere_in_water_um2_per_um3": {"400 to 700 nm": 15, "700 to 1350 nm": 6.5}, "mean_interband_ε2_from_800_to_2500_nm": 31}, "ground_state": {"method": "r²SCAN", "program": "dft", "energy_above_hull_meV_per_atom": 62, "magnetic_order": "none"}, "notes_on_the_results": {"notes": ["The free electrons' plasma energy is 3.55 eV (2.7 along a, 4.9 along b and 2.4 along c). The plasmon is given for light polarised along b, where the crystal conducts best. That polarisation's ε₁ first rises through zero at 1.74 eV, but with an ε₂ of 13 that is too damped to count as a plasmon. The lowest zero that is sharp, or has little loss, is the plasmon at 15.69 eV.", "For light polarised along b, the ε₂ of the transitions between bands is already over 1 at 0.3 eV, the lowest energy that is looked at, so no onset is given. A clear window, in which it stays under 1 just above the plasmon, is looked for only where the plasmon lies under 5 eV.", "At 633 nm, by axis, ε is −0.43 + 27i along a, 1.5 + 13i along b and 3.8 + 21i along c. Depending on the polarisation, it reflects 59% along a, 45% along b and 52% along c, a contrast of 14 points.", "The absorption of a small sphere of it in water has no strong, clear peak between 0.5 and 5 eV, but rises to 62 μm² per μm³ by 5 eV. The sphere's plasmon needs ε₁ near −3.5 and a small ε₂.", "From 0.43 eV to 1.73 eV, ε₁ is negative for one polarisation and positive for another, and that is the widest of several such stretches. But to count as hyperbolic it has to be larger in size than ε₂ in both, and no such range is 0.05 eV wide. Within that stretch it comes nearest at 1.28 eV, where ε is 11 + 27i along a, −6.3 + 15i along b and −3.7 + 20i along c."]}, "run_times": {"this_property": ["r²SCAN single point with independent-particle optics (20 atoms, 168 k-points, 84-point k-mesh for the optics, 229 bands, k·p interpolation between the k-points): 1.7 min on 16 vCPUs (Intel Xeon)."]}}